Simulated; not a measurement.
{"formula": "Mg2CdTe3", "space_group": "Cc", "property": "doping limits", "method": {"name": "r²SCAN+rVV10 supercells of the charged native defects, at one k-point, corrected for their size, and set against HSE06's band edges", "program": "VASP 6.6.1, with our DFT code for the band edges and the permittivity, and pydefect 0.10.1 for the correction", "known_error": "Where two crystals' limits differed by 0.75 eV or more, the one with the lower value had reached the higher measured carrier density in 26 of 26 p-type pairs, mostly against three oxides, and 36 of 47 n-type ones, and in wide gaps the limits can be too hopeful by 0.7 eV or more."}, "notes": ["The limits are from vacancies of Mg, Cd and Te; interstitial Mg, Cd and Te; the antisites Te on Mg, Te on Cd, Mg on Te and Cd on Te. Net charges are in brackets, with any spin. With its electrons paired, each is taken at its usual charges, or, if it has none, at growing charges of both signs, up to one that is too great for it, and beyond 4 only as far as its ions' full charges lead. Unpaired electrons are tried where one of those states has a level for them. A listed state needn't be the defect's stable one anywhere in the gap, and at a high charge may include carriers that the host traps beside it. The supercell has 48 atoms, and its images lie 12.1 Å apart. There, at one mean-value k-point, away from Γ, VASP relaxed 89 defect structures with PBEsol, and then, with r²SCAN+rVV10, each defect's best at each charge that it held. A relaxation stops, often at its first step in the second functional, once it is predicted to gain under 4 meV more in the first or 8 meV in the second, and that gain is counted. One that runs out of steps may have up to 50 meV left. The size correction (after Kumagai and Oba) uses a static permittivity of 8.1 to 8.2 by axis.", "A limit is the Fermi level at which the first of these native defects costs nothing, and says nothing of whether a dopant dissolves or is shallow.", "The remaining notes are on the crystal's structure and ground state.", "The gap in r²SCAN+rVV10 is typically 20 to 30% too narrow, by our tests.", "With spin–orbit coupling a gap in r²SCAN+rVV10 is usually too narrow, so it needn't be nearer the real one than the gap without."], "caution": "Some of these results are doubtful; see the notes after them.", "structure": {"cell": {"a": 7.914, "b": 13.713, "c": 7.921, "beta": 109.45}, "sites": [["Mg", "4a", 0, 0.0831, 0], ["Mg", "4a", 0.0017, 0.2495, 0.5001], ["Cd", "4a", 0.0016, 0.4161, 1.0007], ["Te", "4a", 0.3733, 0.0853, 0.122], ["Te", "4a", 0.3748, 0.2524, 0.6272], ["Te", "4a", 0.3806, 0.4166, 0.1272]], "relaxed_in": "r²SCAN+rVV10", "starting_structure": "a calculated one from the Alexandria database"}, "values": {"host_band_gap_eV": 2.71, "p_type_limit_above_valence_band_eV": 0.19, "n_type_limit_below_conduction_band_eV": 0.19, "growth_for_these_limits": "the best for each doping"}, "ground_state": {"method": "r²SCAN+rVV10", "program": "our DFT code", "energy_above_hull_meV_per_atom": 2, "magnetic_order": "none"}, "notes_on_the_results": {"notes": ["Aligned by the mean electrostatic potential, HSE06's valence-band top lies 0.26 eV below r²SCAN+rVV10's, and its conduction-band bottom 0.06 eV above r²SCAN+rVV10's, whose gap is 2.39 eV with the supercell's settings. These values leave out spin–orbit coupling, which narrows the ground state's gap by 0.26 eV. The chemical potentials are bounded by the crystal's competing phases, calculated in our DFT code with r²SCAN+rVV10 at 0 K. Any lower form of its own formula is ignored. These energies put the crystal 2 meV per atom above its competing phases of other formulas, which is within the functional's error, so it is taken as level with them, which narrows the chemical potentials' range or fixes them.", "p-type limit: 0.19 eV, counted from the valence-band top into the gap. With the Fermi level there, interstitial Mg (2+) costs nothing. This is with chemical potentials, counted from the elements at 0 K, of −1.97 eV for Mg, −0.95 eV for Cd and −0.09 eV for Te, in equilibrium with solid CdTe from the Materials Project, solid MgTe from the Materials Project and solid MgTe₂ from the Materials Project.", "In that growth, with the Fermi level at the valence-band top, the formation energies, in the order in which the donors would pin it, are −0.39 eV for interstitial Mg (2+), −0.19 eV for interstitial Cd (2+), 0.54 eV for Te on Mg (2+), 0.64 eV for Te on Cd (2+), 0.79 eV for the Te vacancy (2+), 2.26 eV for Mg on Te (4+), 2.46 eV for Cd on Te (4+), 2.28 eV for Cd on Te (3+, spin 1/2), 2.65 eV for Mg on Te (3+, spin 1/2), 0.91 eV for Te on Mg (+, spin 1/2), 0.95 eV for Te on Cd (+, spin 1/2), 2.01 eV for Cd on Te (2+), 2.78 eV for Mg on Te (2+), 1.52 eV for interstitial Cd (+, spin 1/2), 2.88 eV for the Te vacancy (+, spin 1/2), 3.25 eV for Cd on Te (+, spin 1/2) and 4.36 eV for Mg on Te (+, spin 1/2). Where a defect costs more at a greater charge, by these energies it never takes that charge with the Fermi level in the gap. Interstitial Mg (2+) has 4 Te at 2.79 Å and 2 Cd at 3.36 Å.", "n-type limit: 0.19 eV, counted from the conduction-band bottom into the gap. With the Fermi level there, the Mg vacancy (2−) costs nothing. This is with chemical potentials, counted from the elements at 0 K, of −1.03 eV for Mg, 0.00 eV for Cd and −1.03 eV for Te, in equilibrium with elemental Cd, solid CdTe from the Materials Project and solid MgTe from the Materials Project.", "In that growth, with the Fermi level at the conduction-band bottom, the formation energies, in the order in which the acceptors would pin it, are −0.38 eV for the Mg vacancy (2−), −0.30 eV for the Cd vacancy (2−), 1.33 eV for the Te vacancy (2−), 2.94 eV for Cd on Te (3−, spin 1/2), 3.97 eV for Cd on Te (4−), 2.19 eV for Cd on Te (2−), 4.96 eV for Mg on Te (4−), 2.59 eV for interstitial Te (2−), 4.02 eV for Mg on Te (3−, spin 1/2), 1.49 eV for the Mg vacancy (−, spin 1/2), 1.57 eV for the Cd vacancy (−, spin 1/2), 3.19 eV for Mg on Te (2−), 1.76 eV for the Te vacancy (−, spin 1/2), 2.24 eV for Cd on Te (−, spin 1/2), 2.87 eV for interstitial Te (−, spin 1/2) and 3.03 eV for Mg on Te (−, spin 1/2). Where a defect costs more at a greater charge, by these energies it never takes that charge with the Fermi level in the gap. For a lower form of interstitial Te (2−) there is only a rough estimate from PBEsol, by which it would pin the Fermi level later. Around the Mg vacancy (2−), its 4 nearest Te (at first 2.78 Å away) move about 0.2 Å inwards.", "HSE06 often falls short in a gap this wide. DD-RSH-CAM, a hybrid whose exact exchange follows the crystal's screening in r²SCAN, puts the band edges 3.3 eV apart, by our DFT code and without spin–orbit coupling. With its edges in place of HSE06's, the same defects would give a p-type limit of 0.46 eV and an n-type limit of 0.51 eV. In our tests on four oxides and nitrides, published n-type limits lay within about 0.2 eV of DD-RSH-CAM's, and three p-type ones between the two hybrids'.", "Te on Mg (4+), Te on Mg (3+), Te on Cd (4+) and Te on Cd (3+) are left out, since each doesn't hold that charge here, and takes electrons from the valence band or from distant atoms. Whether a defect holds a charge was tested only in PBEsol or r²SCAN, so a state that is left out might be held with the Fermi level between r²SCAN's band edge and HSE06's. The p-type limit lies beyond r²SCAN's own band edge, so such a state could pin the Fermi level sooner. A hole or an electron in a wide orbital that is made of a band's own states is taken to move with that band's edge from r²SCAN to HSE06. The formation energies above include that change, which is 0.26 eV for the Mg vacancy (−, spin 1/2) and 0.26 eV for the Cd vacancy (−, spin 1/2)."]}, "run_times": {"this_property": ["Our DFT code, r²SCAN single point, 2 runs (12 atoms): 36 s (3×3×3 k-mesh) and 56 s (96 k-points) on 4 vCPUs (Intel Xeon Platinum 8488C).", "Our DFT code, r²SCAN single point with band energies, 3 runs (12 atoms): from 12 s (3×3×3 k-mesh, bands at 5 k-points) to 37 s (3×3×3 k-mesh, bands at 80 k-points) on 4 vCPUs (AMD EPYC), summing to 81 s.", "Our DFT code, HSE06 single point with band energies (12 atoms, 3×3×3 k-mesh, bands at 1 k-point): 86 s on 16 vCPUs (AMD EPYC).", "Our DFT code, r²SCAN DFPT Γ-point phonons, permittivity and Born charges with their ground state (12 atoms, 36 k-points, further k-points of its own for the field's response): 77 s on 16 vCPUs (AMD EPYC).", "pydefect, finite-size charge corrections, 122 runs: 2 to 4 s each on 4 vCPUs, summing to 5.3 min.", "Our DFT code, r²SCAN DFPT permittivity and Born charges with their ground state (12 atoms, 36 k-points, further k-points of its own for the field's response): 88 s on 16 vCPUs (AMD EPYC).", "Our DFT code, RPA@r²SCAN dielectric matrix at one q-point with its ground state (12 atoms, 1 k-point, 1,691 empty bands, 150 eV screening cutoff): 46 s on 16 vCPUs (AMD EPYC).", "Our DFT code, DD-RSH-CAM single point (12 atoms, 3×3×3 k-mesh): 2.1 min on 16 vCPUs (AMD EPYC).", "Our DFT code, DD-RSH-CAM's screened stand-in single point with band energies (12 atoms, 3×3×3 k-mesh, bands at 1 k-point): 2.9 min on 16 vCPUs (AMD EPYC).", "Its runs, timed or not, include those on the perfect crystal, and any on an element, but not those behind its hull of competing phases."]}}